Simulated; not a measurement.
{"formula": "CrV2S6", "space_group": "P2/c", "property": "band gap and magnetic moments under pressure", "method": {"name": "r²SCAN+rVV10, from cells of slightly less and more volume with the shape and atoms relaxed, at 0 K", "program": "dft", "known_error": "In our tests of r²SCAN on nine mostly stiff crystals without moments, the gap's dE/d ln V was on average 1.0 eV from the measured one and its dE/dP 7 meV per GPa, though a soft crystal's error per GPa can be many times that, and those tests say nothing of a magnet's slopes."}, "notes": ["Its molecules, chains or layers are only weakly bound to one another, so the modulus, and any slope per GPa, is rough.", "The remaining notes are on the crystal's structure and ground state.", "r²SCAN+rVV10 can choose the wrong magnetic order, or give one to a crystal that really has none."], "caution": "Some of these results are doubtful; see the notes after them.", "values": {"gap_slope_with_pressure_meV_per_GPa": -52.5, "gap_slope_with_log_volume_eV": 1.67, "least_direct_gap_slope_with_log_volume_eV": null, "log_moment_slope_with_log_volume": 0.48, "hydrostatic_bulk_modulus_GPa": 31.9}, "structure": {"cell": {"a": 7.074, "b": 3.262, "c": 15.059, "beta": 109.26}, "sites": [["Cr", "2e", 0, 0.2451, 0.25], ["V", "4g", 0.3294, 0.3303, 0.912], ["S", "4g", 0.0884, 0.2416, 0.4157], ["S", "4g", 0.2441, 0.2571, 0.7524], ["S", "4g", 0.4243, 0.2343, 0.0801]], "relaxed_in": "r²SCAN+rVV10", "starting_structure": "a calculated one from the Alexandria database"}, "ground_state": {"method": "r²SCAN+rVV10", "program": "dft", "energy_above_hull_meV_per_atom": 61, "band_gap_eV": 0.16, "magnetic_order": "antiferromagnetic"}, "notes_on_the_results": {"notes": ["With 1% less and more volume (steps of 0.01 in ln V), and the shape and atoms relaxed, in the same magnetic order, the pressure changes by +0.34 and −0.30 GPa, which is a bulk modulus of 31.9 GPa. Each 1% of volume changes a by 0.51%, b by 0.19% and c by 0.44%, and the angles too.", "The r²SCAN+rVV10 gap changes by −18 meV when squeezed and by +16 meV when stretched, so dE/d ln V is 1.67 eV and dE/dP is −52.5 meV per GPa.", "The least direct gap changes by −29 meV when squeezed and by +16 meV when stretched. Those make no single slope. The squeezed side alone gives a dE/d ln V of 2.87 eV and the stretched side 1.57, and neither counts as a result.", "The integral of the spin density's size, which is 0.50 μB per atom, changes by −0.50% when squeezed and by +0.45% when stretched, so d ln m/d ln V is 0.48.", "The remaining notes are on the crystal's structure and ground state.", "The crystal's relaxation began in space group C2/m with 9 atoms in the primitive cell, and didn't keep that symmetry.", "The pattern of the opposed spins is in doubt, since the order that was lowest in rougher runs seems to lack a change of structure by which the ground state gained.", "Against the structure on which the magnetic orders were first compared, the lowest one's relaxation strains the crystal by up to 1.7% and shifts atoms by up to 0.27 Å.", "Calculated moments can open a gap as narrow as this crystal's in one that is really a metal, as r²SCAN's do in TaSe₂, though a real gap may also be wider."]}, "run_times": {"this_property": ["r²SCAN+rVV10 relaxation in a fixed cell, 9 runs (36 atoms, 64 k-points, spin-polarised): from 32 s (1 step) to 2.2 min (7 steps) on 16 vCPUs, summing to 12 min.", "r²SCAN+rVV10 single point with band energies, 3 runs (36 atoms, 64 k-points, spin-polarised): from 82 s (bands at 93 k-points) to 1.7 min (bands at 95 k-points) on 16 vCPUs (AMD EPYC), summing to 4.5 min.", "Together these used 4.4 vCPU-hours."]}}